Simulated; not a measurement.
{"material": "Cd₀.₁₂₅Mg₀.₈₇₅S/Ge₀.₉₀₆₂₅Sn₀.₀₉₃₇₅ on GaAs(110)", "family": "junctions between semiconductors of different families", "design": {"substrate": "GaAs", "face": "110", "first": "Cd0.125Mg0.875S", "second": "Ge0.90625Sn0.09375"}, "junction": "Cd₀.₁₂₅Mg₀.₈₇₅S/Ge₀.₉₀₆₂₅Sn₀.₀₉₃₇₅ on GaAs(110)", "substrate": "GaAs", "face": "110", "method": "VASP. Each layer is strained to the substrate's lattice and relaxed in r²SCAN+rVV10. Its band edges are HSE06's, plus the shift that spin–orbit coupling gives the valence edge in r²SCAN. A superlattice of the two, relaxed in r²SCAN, lines them up. An alloy's conduction edge is the centre of its lowest unfolded valley. Its valence edge comes from the centre of its cell's three top levels, split again by the standard three-band formula, with its parents' calculated splitting under this strain and the cell's own strength of spin–orbit coupling.", "check_against_measurements": {"summary": "Against 14 measured junctions between families, the barrier for holes missed by 0.38 eV on average and by up to 0.75. Ten have germanium or its tin alloy as one side, six of them from one laboratory, and all ten steps came out too large in size. Only two join a III–V to a II–VI, and both came out about 0.2 eV too small. The other two, with silicon and copper chloride, came out 0.6 eV too small, and silicon-rich layers were left out of these rules after that was seen. Ten were measured on (001), where the offset depends on the interface's make-up, and all were calculated on (110). Barriers for electrons missed by 0.34 on average, their changes were no better than predicting none, and the gaps weren't scored.", "properties": {"barrier for holes": {"bar": "missed, with values 0.38 eV off on average against a bar of 0.34, though its error in a change is 0.17 where predicting no change has 0.49", "least_change_taken_as_resolved": "0.65 eV"}}, "failed": {"barrier for electrons": "an error in a change of 0.34 eV, against a bar of 0.17 and 0.33 for predicting no change"}}, "limits": "The atoms are at rest and the interfaces abrupt. Each layer is taken as coherent and uniform, whether or not it could be grown so. This method's gaps are mostly too small, by up to about 0.3 eV in cubic III–V compounds, 0.5 in cubic II–VI ones and 0.9 in ZnO, so it can close a narrow gap that is really open. Real interfaces between families mix and dope each other, which is left out. Against the centre of the top levels in cells of 256 atoms, in r²SCAN without spin–orbit coupling, an alloy's valence edge was mostly within 0.04 eV, but up to 0.12 too low in alloys of very unlike anions, whose highest, partly localised level lay up to 0.18 above it. The small cell also mixes the valleys, so the conduction edge can lie 0.3 eV above the cell's lowest level, and is then uncertain by about 0.1.", "definition": "A barrier is the step in energy that a carrier meets in passing from the first layer into the second, as the mean of the superlattice's two interfaces. For electrons it is the second layer's conduction edge less the first's, and for holes the first layer's valence edge less the second's.", "barriers_eV": {"HSE06": {"electrons": -0.507, "holes": -3.09}, "HSE06 with spin–orbit coupling": {"electrons": -0.507, "holes": -3.182}}, "alignment_as_calculated": "of type I, with both carriers in the second layer, though its smaller barrier is near enough to zero for the method's error to change the type", "first_layer": {"material": "Cd0.125Mg0.875S", "cell": "one special quasirandom structure of 32 atoms", "unstrained_a_by_Vegards_law_A": 5.674, "mean_strain_in_plane_percent": -0.41, "strain_along_growth_axis_percent": 0.4, "mean_tensile_stress_in_plane_GPa": -0.4, "mean_bond_lengths_A": {"Cd–S": 2.531, "Mg–S": 2.443}, "band_gap_eV": {"HSE06": 4.069, "HSE06 with spin–orbit coupling": 4.055}, "HSE06_valleys_above_conduction_edge_eV": {"Γ": [0.0], "X": [0.63, 0.64, 0.62], "Δ": [0.82, 0.83, 0.81], "L": [1.77, 1.76, 1.73, 1.72]}, "splitting_of_top_two_valence_bands_from_its_parents_under_this_strain_eV": 0.025, "small_cells_own_highest_level_above_the_valence_edge_eV": 0.025, "structure_before_relaxing": {"cell_A": [[7.992, 0.0, 0.0], [0.0, 11.302, 0.0], [0.0, 0.0, 8.044]], "symbols": ["Cd", "S", "Mg", "S", "Mg", "S", "Cd", "S", "Mg", "S", "Mg", "S", "Mg", "S", "Mg", "S", "Mg", "S", "Mg", "S", "Mg", "S", "Mg", "S", "Mg", "S", "Mg", "S", "Mg", "S", "Mg", "S"], "positions_A": [[0.0, 0.0, 1.005], [0.0, 1.413, 3.016], [1.998, 2.826, 3.016], [1.998, 4.238, 1.005], [0.0, 0.0, 5.027], [0.0, 1.413, 7.038], [1.998, 2.826, 7.038], [1.998, 4.238, 5.027], [0.0, 5.651, 1.005], [0.0, 7.064, 3.016], [1.998, 8.476, 3.016], [1.998, 9.889, 1.005], [0.0, 5.651, 5.027], [0.0, 7.064, 7.038], [1.998, 8.476, 7.038], [1.998, 9.889, 5.027], [3.996, 0.0, 1.005], [3.996, 1.413, 3.016], [5.994, 2.826, 3.016], [5.994, 4.238, 1.005], [3.996, 0.0, 5.027], [3.996, 1.413, 7.038], [5.994, 2.826, 7.038], [5.994, 4.238, 5.027], [3.996, 5.651, 1.005], [3.996, 7.064, 3.016], [5.994, 8.476, 3.016], [5.994, 9.889, 1.005], [3.996, 5.651, 5.027], [3.996, 7.064, 7.038], [5.994, 8.476, 7.038], [5.994, 9.889, 5.027]]}, "structure_after_relaxing": {"cell_A": [[7.992, 0.0, 0.0], [0.0, 11.302, 0.0], [0.0, 0.0, 8.056]], "symbols": ["Cd", "S", "Mg", "S", "Mg", "S", "Cd", "S", "Mg", "S", "Mg", "S", "Mg", "S", "Mg", "S", "Mg", "S", "Mg", "S", "Mg", "S", "Mg", "S", "Mg", "S", "Mg", "S", "Mg", "S", "Mg", "S"], "positions_A": [[-0.01, -0.014, 1.016], [-0.001, 1.462, 3.078], [2.007, 2.843, 3.036], [2.0, 4.292, 1.074], [-0.003, -0.021, 5.013], [-0.056, 1.409, 6.982], [2.021, 2.847, 7.05], [2.003, 4.305, 4.978], [-0.011, 5.672, 1.02], [-0.004, 7.072, 3.023], [2.0, 8.461, 3.039], [2.053, 9.821, 1.007], [-0.009, 5.673, 5.024], [-0.002, 7.053, 7.047], [1.999, 8.456, 7.029], [1.997, 9.879, 5.033], [3.996, -0.008, 1.029], [3.997, 1.415, 3.024], [5.985, 2.853, 3.033], [5.992, 4.24, 1.007], [3.997, -0.015, 5.015], [4.063, 1.35, 7.049], [5.985, 2.856, 7.036], [5.99, 4.258, 5.033], [4.006, 5.676, 1.02], [4.001, 7.066, 3.027], [5.992, 8.463, 3.041], [5.928, 9.81, 1.011], [4.006, 5.676, 5.023], [3.995, 7.046, 7.043], [5.99, 8.458, 7.029], [5.993, 9.873, 5.03]]}}, "second_layer": {"material": "Ge0.90625Sn0.09375", "cell": "one special quasirandom structure of 32 atoms", "unstrained_a_by_Vegards_law_A": 5.733, "mean_strain_in_plane_percent": -1.43, "strain_along_growth_axis_percent": 0.88, "mean_tensile_stress_in_plane_GPa": -2.5, "mean_bond_lengths_A": {"Ge–Ge": 2.445, "Ge–Sn": 2.567, "Sn–Sn": 2.691}, "band_gap_eV": {"HSE06": 0.471, "HSE06 with spin–orbit coupling": 0.366}, "HSE06_valleys_above_conduction_edge_eV": {"L": [0.25, 0.24, 0.0, 0.0], "Γ": [0.1], "Δ": [0.43, 0.42, 0.24], "X": [0.59, 0.54, 0.31]}, "splitting_of_top_two_valence_bands_from_its_parents_under_this_strain_eV": 0.104, "small_cells_own_highest_level_above_the_valence_edge_eV": 0.015, "structure_before_relaxing": {"cell_A": [[7.992, 0.0, 0.0], [0.0, 11.302, 0.0], [0.0, 0.0, 8.178]], "symbols": ["Ge", "Ge", "Ge", "Ge", "Ge", "Ge", "Ge", "Ge", "Ge", "Ge", "Ge", "Ge", "Ge", "Ge", "Sn", "Ge", "Ge", "Ge", "Ge", "Ge", "Ge", "Ge", "Ge", "Ge", "Ge", "Ge", "Ge", "Ge", "Ge", "Sn", "Ge", "Sn"], "positions_A": [[0.0, 0.0, 1.022], [0.0, 1.413, 3.067], [1.998, 2.826, 3.067], [1.998, 4.238, 1.022], [0.0, 0.0, 5.111], [0.0, 1.413, 7.156], [1.998, 2.826, 7.156], [1.998, 4.238, 5.111], [0.0, 5.651, 1.022], [0.0, 7.064, 3.067], [1.998, 8.476, 3.067], [1.998, 9.889, 1.022], [0.0, 5.651, 5.111], [0.0, 7.064, 7.156], [1.998, 8.476, 7.156], [1.998, 9.889, 5.111], [3.996, 0.0, 1.022], [3.996, 1.413, 3.067], [5.994, 2.826, 3.067], [5.994, 4.238, 1.022], [3.996, 0.0, 5.111], [3.996, 1.413, 7.156], [5.994, 2.826, 7.156], [5.994, 4.238, 5.111], [3.996, 5.651, 1.022], [3.996, 7.064, 3.067], [5.994, 8.476, 3.067], [5.994, 9.889, 1.022], [3.996, 5.651, 5.111], [3.996, 7.064, 7.156], [5.994, 8.476, 7.156], [5.994, 9.889, 5.111]]}, "structure_after_relaxing": {"cell_A": [[7.992, 0.0, 0.0], [0.0, 11.302, 0.0], [0.0, 0.0, 8.179]], "symbols": ["Ge", "Ge", "Ge", "Ge", "Ge", "Ge", "Ge", "Ge", "Ge", "Ge", "Ge", "Ge", "Ge", "Ge", "Sn", "Ge", "Ge", "Ge", "Ge", "Ge", "Ge", "Ge", "Ge", "Ge", "Ge", "Ge", "Ge", "Ge", "Ge", "Sn", "Ge", "Sn"], "positions_A": [[-0.011, 0.052, 1.056], [-0.003, 1.447, 3.054], [1.979, 2.831, 3.052], [1.979, 4.2, 1.04], [0.062, 0.13, 5.083], [0.015, 1.431, 7.172], [1.998, 2.857, 7.172], [1.98, 4.207, 5.094], [0.002, 5.614, 1.039], [0.013, 7.034, 3.05], [1.995, 8.492, 3.061], [1.989, 9.98, 1.124], [-0.018, 5.638, 5.097], [-0.053, 6.959, 7.176], [1.92, 8.581, 7.148], [1.984, 9.991, 4.998], [4.014, 0.032, 1.042], [3.998, 1.453, 3.054], [6.01, 2.815, 3.066], [6.008, 4.186, 1.054], [3.932, 0.109, 5.095], [3.979, 1.428, 7.171], [5.992, 2.833, 7.156], [6.007, 4.186, 5.079], [3.989, 5.536, 1.125], [3.978, 7.028, 3.045], [5.992, 8.403, 2.982], [6.013, 9.897, 1.047], [4.007, 5.563, 5.002], [4.059, 6.948, 7.168], [6.084, 8.477, 7.258], [6.007, 9.886, 5.104]]}}, "superlattice_before_relaxing": {"cell_A": [[7.992, 0.0, 0.0], [0.0, 11.302, 0.0], [0.0, 0.0, 32.471]], "symbols": ["Cd", "S", "Mg", "S", "Mg", "S", "Cd", "S", "Mg", "S", "Mg", "S", "Mg", "S", "Mg", "S", "Mg", "S", "Mg", "S", "Mg", "S", "Mg", "S", "Mg", "S", "Mg", "S", "Mg", "S", "Mg", "S", "Cd", "S", "Mg", "S", "Mg", "S", "Cd", "S", "Mg", "S", "Mg", "S", "Mg", "S", "Mg", "S", "Mg", "S", "Mg", "S", "Mg", "S", "Mg", "S", "Mg", "S", "Mg", "S", "Mg", "S", "Mg", "S", "Ge", "Ge", "Ge", "Ge", "Ge", "Ge", "Ge", "Ge", "Ge", "Ge", "Ge", "Ge", "Ge", "Ge", "Sn", "Ge", "Ge", "Ge", "Ge", "Ge", "Ge", "Ge", "Ge", "Ge", "Ge", "Ge", "Ge", "Ge", "Ge", "Sn", "Ge", "Sn", "Ge", "Ge", "Ge", "Ge", "Ge", "Ge", "Ge", "Ge", "Ge", "Ge", "Ge", "Ge", "Ge", "Ge", "Sn", "Ge", "Ge", "Ge", "Ge", "Ge", "Ge", "Ge", "Ge", "Ge", "Ge", "Ge", "Ge", "Ge", "Ge", "Sn", "Ge", "Sn"], "positions_A": [[7.981, 11.288, 1.016], [7.991, 1.462, 3.078], [2.007, 2.843, 3.036], [2.0, 4.292, 1.074], [7.989, 11.281, 5.013], [7.936, 1.409, 6.982], [2.021, 2.847, 7.05], [2.003, 4.305, 4.978], [7.981, 5.672, 1.02], [7.987, 7.072, 3.023], [2.0, 8.461, 3.039], [2.053, 9.821, 1.007], [7.983, 5.673, 5.024], [7.99, 7.053, 7.047], [1.999, 8.456, 7.029], [1.997, 9.879, 5.033], [3.996, 11.294, 1.029], [3.997, 1.415, 3.024], [5.985, 2.853, 3.033], [5.992, 4.24, 1.007], [3.997, 11.287, 5.015], [4.063, 1.35, 7.049], [5.985, 2.856, 7.036], [5.99, 4.258, 5.033], [4.006, 5.676, 1.02], [4.001, 7.066, 3.027], [5.992, 8.463, 3.041], [5.928, 9.81, 1.011], [4.006, 5.676, 5.023], [3.995, 7.046, 7.043], [5.99, 8.458, 7.029], [5.993, 9.873, 5.03], [7.981, 11.288, 9.072], [7.991, 1.462, 11.134], [2.007, 2.843, 11.092], [2.0, 4.292, 9.13], [7.989, 11.281, 13.069], [7.936, 1.409, 15.038], [2.021, 2.847, 15.106], [2.003, 4.305, 13.035], [7.981, 5.672, 9.076], [7.987, 7.072, 11.08], [2.0, 8.461, 11.095], [2.053, 9.821, 9.063], [7.983, 5.673, 13.08], [7.99, 7.053, 15.104], [1.999, 8.456, 15.086], [1.997, 9.879, 13.089], [3.996, 11.294, 9.085], [3.997, 1.415, 11.08], [5.985, 2.853, 11.089], [5.992, 4.24, 9.063], [3.997, 11.287, 13.071], [4.063, 1.35, 15.105], [5.985, 2.856, 15.092], [5.99, 4.258, 13.089], [4.006, 5.676, 9.076], [4.001, 7.066, 11.083], [5.992, 8.463, 11.097], [5.928, 9.81, 9.067], [4.006, 5.676, 13.079], [3.995, 7.046, 15.099], [5.99, 8.458, 15.085], [5.993, 9.873, 13.086], [7.981, 0.052, 17.169], [7.989, 1.447, 19.166], [1.979, 2.831, 19.165], [1.979, 4.2, 17.153], [0.062, 0.13, 21.195], [0.015, 1.431, 23.284], [1.998, 2.857, 23.284], [1.98, 4.207, 21.206], [0.002, 5.614, 17.151], [0.013, 7.034, 19.163], [1.995, 8.492, 19.174], [1.989, 9.98, 17.237], [7.974, 5.638, 21.21], [7.938, 6.959, 23.288], [1.92, 8.581, 23.261], [1.984, 9.991, 21.111], [4.014, 0.032, 17.154], [3.998, 1.453, 19.166], [6.01, 2.815, 19.178], [6.008, 4.186, 17.166], [3.932, 0.109, 21.207], [3.979, 1.428, 23.284], [5.992, 2.833, 23.269], [6.007, 4.186, 21.192], [3.989, 5.536, 17.237], [3.978, 7.028, 19.157], [5.992, 8.403, 19.095], [6.013, 9.897, 17.16], [4.007, 5.563, 21.114], [4.059, 6.948, 23.281], [6.084, 8.477, 23.371], [6.007, 9.886, 21.216], [7.981, 0.052, 25.348], [7.989, 1.447, 27.345], [1.979, 2.831, 27.344], [1.979, 4.2, 25.332], [0.062, 0.13, 29.374], [0.015, 1.431, 31.464], [1.998, 2.857, 31.464], [1.98, 4.207, 29.385], [0.002, 5.614, 25.331], [0.013, 7.034, 27.342], [1.995, 8.492, 27.353], [1.989, 9.98, 25.416], [7.974, 5.638, 29.389], [7.938, 6.959, 31.467], [1.92, 8.581, 31.44], [1.984, 9.991, 29.29], [4.014, 0.032, 25.333], [3.998, 1.453, 27.345], [6.01, 2.815, 27.358], [6.008, 4.186, 25.345], [3.932, 0.109, 29.386], [3.979, 1.428, 31.463], [5.992, 2.833, 31.448], [6.007, 4.186, 29.371], [3.989, 5.536, 25.416], [3.978, 7.028, 27.336], [5.992, 8.403, 27.274], [6.013, 9.897, 25.339], [4.007, 5.563, 29.293], [4.059, 6.948, 31.46], [6.084, 8.477, 31.55], [6.007, 9.886, 29.395]]}, "superlattice_after_relaxing": {"cell_A": [[7.992, 0.0, 0.0], [0.0, 11.302, 0.0], [0.0, 0.0, 32.471]], "symbols": ["Cd", "S", "Mg", "S", "Mg", "S", "Cd", "S", "Mg", "S", "Mg", "S", "Mg", "S", "Mg", "S", "Mg", "S", "Mg", "S", "Mg", "S", "Mg", "S", "Mg", "S", "Mg", "S", "Mg", "S", "Mg", "S", "Cd", "S", "Mg", "S", "Mg", "S", "Cd", "S", "Mg", "S", "Mg", "S", "Mg", "S", "Mg", "S", "Mg", "S", "Mg", "S", "Mg", "S", "Mg", "S", "Mg", "S", "Mg", "S", "Mg", "S", "Mg", "S", "Ge", "Ge", "Ge", "Ge", "Ge", "Ge", "Ge", "Ge", "Ge", "Ge", "Ge", "Ge", "Ge", "Ge", "Sn", "Ge", "Ge", "Ge", "Ge", "Ge", "Ge", "Ge", "Ge", "Ge", "Ge", "Ge", "Ge", "Ge", "Ge", "Sn", "Ge", "Sn", "Ge", "Ge", "Ge", "Ge", "Ge", "Ge", "Ge", "Ge", "Ge", "Ge", "Ge", "Ge", "Ge", "Ge", "Sn", "Ge", "Ge", "Ge", "Ge", "Ge", "Ge", "Ge", "Ge", "Ge", "Ge", "Ge", "Ge", "Ge", "Ge", "Sn", "Ge", "Sn"], "positions_A": [[7.984, 11.351, 0.917], [7.992, 1.19, 3.216], [1.998, 2.518, 3.06], [1.965, 3.964, 1.048], [7.993, 10.988, 5.103], [7.935, 1.148, 7.042], [2.018, 2.591, 7.032], [2.013, 4.052, 4.959], [7.982, 5.422, 1.086], [7.996, 6.809, 3.094], [1.999, 8.212, 3.08], [2.019, 9.78, 1.19], [7.988, 5.41, 5.088], [7.996, 6.797, 7.096], [2.007, 8.196, 7.075], [2.01, 9.608, 5.089], [4.021, 11.163, 1.07], [4.015, 1.163, 3.138], [6.011, 2.54, 3.099], [6.028, 3.925, 1.042], [4.01, 11.011, 5.096], [4.067, 1.103, 7.093], [5.99, 2.594, 7.058], [5.993, 4.004, 5.06], [4.006, 5.284, 1.277], [4.007, 6.821, 3.158], [6.009, 8.208, 3.039], [5.998, 9.694, 1.068], [4.013, 5.416, 5.131], [4.0, 6.792, 7.123], [5.993, 8.196, 7.052], [5.996, 9.592, 5.05], [7.986, 11.039, 9.139], [7.99, 1.217, 11.196], [2.01, 2.577, 11.068], [2.0, 4.03, 9.119], [7.992, 11.035, 13.13], [7.952, 1.179, 15.13], [1.996, 2.766, 15.2], [1.996, 4.051, 12.981], [7.983, 5.407, 9.106], [7.984, 6.814, 11.108], [2.004, 8.195, 11.066], [2.062, 9.58, 9.074], [7.984, 5.397, 13.104], [7.986, 6.885, 15.107], [1.996, 8.317, 15.047], [1.997, 9.651, 13.014], [4.003, 11.044, 9.112], [3.998, 1.161, 11.105], [5.982, 2.585, 11.063], [5.997, 3.983, 9.067], [3.993, 11.044, 13.104], [4.029, 1.178, 15.123], [5.99, 2.651, 15.074], [5.991, 4.0, 13.043], [4.01, 5.402, 9.122], [4.004, 6.803, 11.121], [5.989, 8.205, 11.058], [5.93, 9.567, 9.06], [4.0, 5.388, 13.105], [3.995, 6.884, 15.082], [5.989, 8.327, 15.036], [5.992, 9.655, 13.002], [7.985, 0.067, 17.235], [7.99, 1.721, 19.063], [1.981, 3.123, 19.168], [1.998, 4.429, 17.127], [0.052, 0.426, 21.126], [0.013, 1.713, 23.226], [1.997, 3.133, 23.285], [1.973, 4.469, 21.213], [-0.018, 5.775, 17.238], [0.01, 7.331, 19.152], [1.988, 8.788, 19.153], [1.998, 9.987, 17.03], [7.966, 5.896, 21.175], [7.935, 7.234, 23.247], [1.921, 8.856, 23.239], [1.973, 10.28, 21.09], [3.992, 0.085, 17.252], [3.988, 1.728, 19.11], [6.0, 3.111, 19.125], [5.984, 4.371, 17.039], [3.931, 0.386, 21.162], [3.976, 1.703, 23.241], [5.987, 3.108, 23.261], [6.009, 4.429, 21.172], [4.004, 5.793, 17.209], [3.973, 7.339, 19.107], [5.991, 8.696, 19.092], [5.983, 9.984, 17.03], [4.008, 5.805, 21.03], [4.057, 7.211, 23.2], [6.078, 8.749, 23.367], [6.009, 10.165, 21.215], [7.98, 0.324, 25.276], [7.987, 1.711, 27.274], [1.976, 3.103, 27.339], [1.976, 4.48, 25.328], [0.056, 0.381, 29.286], [0.021, 1.626, 31.373], [2.031, 2.995, 31.31], [1.986, 4.533, 29.355], [-0.001, 5.896, 25.292], [0.01, 7.312, 27.301], [1.991, 8.769, 27.357], [1.987, 10.252, 25.407], [7.975, 5.958, 29.361], [7.941, 7.065, 31.548], [1.956, 8.652, 31.37], [1.997, 10.263, 29.321], [4.009, 0.307, 25.284], [3.997, 1.727, 27.289], [6.01, 3.091, 27.35], [6.004, 4.468, 25.333], [3.93, 0.406, 29.33], [3.974, 1.53, 31.498], [5.961, 2.951, 31.284], [5.997, 4.513, 29.344], [3.984, 5.823, 25.365], [3.978, 7.32, 27.287], [5.994, 8.689, 27.282], [6.009, 10.174, 25.335], [4.002, 5.901, 29.266], [4.054, 6.956, 31.624], [6.05, 8.542, 31.474], [5.986, 10.154, 29.433]]}, "run_times": ["r²SCAN+rVV10 relaxation of a strained layer in VASP, 2 runs (32 atoms): 1,123 to 2,312 s each on 16 vCPUs (AMD EPYC).", "r²SCAN and HSE06 levels of a strained layer in VASP, 2 runs (32 atoms): 992 to 4,309 s each on 16 vCPUs (AMD EPYC).", "r²SCAN levels of a strained layer, without and with spin–orbit coupling, in VASP, 2 runs (32 atoms): 469 to 1,283 s each on 16 vCPUs (AMD EPYC).", "r²SCAN relaxation of the superlattice in VASP, 2 runs (128 atoms): 3,292 to 4,410 s each on 60 vCPUs (AMD EPYC)."]}